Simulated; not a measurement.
{"formula": "SrPtAl", "space_group": "Pnma", "property": "Bader charges", "method": {"name": "r²SCAN, with Bader's analysis of the density", "program": "our DFT code", "known_error": "In our tests on over 100 crystals, our DFT code's and VASP's mean charges of an element differed by 0.01 e in the median, and by about 0.3 e at most, in perchlorates, where our DFT code's match a calculation with all the electrons."}, "notes": ["A Bader charge is not an oxidation state: in a salt it's usually smaller, and in an alloy it also counts how the atoms share the space.", "Our own script averages the atoms' charges, and gives any maximum of the density on a bond between two like atoms of a non-metal or metalloid to those atoms.", "Electrons between the atoms, as in an electride, count as an atom's unless the density has a maximum there.", "The values leave out spin–orbit coupling."], "caution": "The crystal's structure or ground state is in some doubt; see the notes after the results.", "values": {"mean_charges_e": {"Sr": 1.34, "Pt": -2.63, "Al": 1.29}, "mean_basin_volumes_Å3": {"Sr": 18.7, "Pt": 36.8, "Al": 12.8}}, "structure": {"cell": {"a": 7.489, "b": 4.249, "c": 8.577}, "sites": [["Sr", "4c", 0.0284, 0.25, 0.1789], ["Pt", "4c", 0.2951, 0.25, 0.8987], ["Al", "4c", 0.1329, 0.25, 0.5519]], "relaxed_in": "r²SCAN", "starting_structure": "a calculated one from the Alexandria database"}, "ground_state": {"method": "r²SCAN", "program": "our DFT code", "energy_above_hull_meV_per_atom": 56, "magnetic_order": "none"}, "notes_on_the_results": {"notes": ["The remaining notes are on the crystal's structure and ground state.", "The crystal lies 56 meV per atom above another structure of this formula, one from Alexandria in space group P4/nmm."]}, "run_times": {"this_property": ["Our DFT code, r²SCAN single point with Bader charges (12 atoms, 320 k-points): 17 s on 16 vCPUs (Intel Xeon)."]}}